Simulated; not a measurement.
{"formula": "EuHf(BO3)2", "space_group": "R-3", "property": "electric field gradients and quadrupole couplings", "method": {"name": "r²SCAN", "program": "dft", "known_error": "In our tests on 74 crystals, none a known magnet or with a U, 83 quadrupole couplings lay typically 10% from the measured ones, but small ones can be far off, and in four salts with nearly degenerate d orbitals Fe's Mössbauer splittings were mostly 1.6 to 3 times too large."}, "notes": ["The gradients are for atoms at rest. Vzz is the tensor's principal value of largest size. A coupling is the size of eQVzz/h, for the isotope's tabulated quadrupole moment Q (Stone, IAEA, INDC(NDS)-0833, 2021).", "Spin–orbit coupling is left out, which can move the gradients at and beside Eu and Hf. In our tests it moved some heavy elements' by next to nothing, and Bi's in Bi₂Se₃ by over half.", "We haven't compared a gradient at Eu with measurement, so the known error doesn't cover it.", "The gradients are those of the magnetic state, whose order, uneven filling of the orbitals or slight distortion can give a site a gradient or an asymmetry that the structure's symmetry forbids. Where it makes a site's atoms differ, the largest is given. An NQR line leaves out the hyperfine field of that order, which would split it.", "The remaining notes are on the crystal's structure and ground state.", "r²SCAN can make the volume of a compound of divalent Eu 5% too small.", "r²SCAN puts europium's filled 4f states too high, so the real gap may be much wider than r²SCAN's.", "With spin–orbit coupling a gap in r²SCAN is usually too narrow, so it needn't be nearer the real one than the gap without.", "r²SCAN can choose the wrong magnetic order, or give one to a crystal that really has none."], "caution": "Some of these results are doubtful; see the notes after them.", "structure": {"cell": {"a": 5.032, "c": 16.551}, "sites": [["Eu", "3a", 0, 0, 0], ["Hf", "3b", 0, 0, 0.5], ["B", "6c", 0, 0, 0.2398], ["O", "18f", 0.0363, 0.4263, 0.9077]], "relaxed_in": "r²SCAN", "starting_structure": "a calculated one from the Open Quantum Materials Database"}, "values": {"sites": {"Eu": {"Vzz_1e21_V_per_m2": -4.11, "asymmetry": 0.0, "isotope": "151Eu", "quadrupole_coupling_size_MHz": 89.7, "highest_NQR_line_MHz": 26.9}, "Hf": {"Vzz_1e21_V_per_m2": -4.03, "asymmetry": 0.0, "isotope": "177Hf", "quadrupole_coupling_size_MHz": 328, "highest_NQR_line_MHz": 70.3}, "B": {"Vzz_1e21_V_per_m2": 2.71, "asymmetry": 0.0, "Vzz_axis": "along c", "isotope": "11B", "quadrupole_coupling_size_MHz": 2.66, "highest_NQR_line_MHz": 1.33}, "O": {"Vzz_1e21_V_per_m2": -5.51, "asymmetry": 0.99, "isotope": "17O", "quadrupole_coupling_size_MHz": 3.41, "highest_NQR_line_MHz": 0.905}}}, "ground_state": {"method": "r²SCAN", "program": "dft", "energy_above_hull_meV_per_atom": 0, "magnetic_order": "ferromagnetic", "kind_of_order_is_decided_in_this_method": false}, "notes_on_the_results": {"notes": ["By Löwdin's projections, B's p orbital along the axis of Vzz holds 0.52 electrons, and the two across it 0.64 each on average. These counts move charge from anions to cations, so they compare only between sites with like neighbours, and to about 0.03 electron. In our tests an imbalance of under 0.2 electron followed the gradient poorly.", "Where the asymmetry is near 1, Vzz's sign and axis say little.", "The remaining notes are on the crystal's structure and ground state.", "The magnetic order is undecided, since the lowest states are too close to rank with confidence.", "The gap depends on the order: in r²SCAN and on the same k-points, another state, with opposed spins and no net moment, has a gap that is 0.06 eV wider."]}, "run_times": {"this_property": ["r²SCAN single point with electric field gradients (10 atoms, 400 k-points, spin-polarised): 26 s on 16 vCPUs (Intel Xeon).", "r²SCAN single point (10 atoms, 400 k-points, spin-polarised): 20 s on 16 vCPUs (Intel Xeon).", "Together these used 12 vCPU-minutes."]}}